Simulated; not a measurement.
{"formula": "ScCr2B6", "space_group": "P6/mmm", "property": "Bader charges", "method": {"name": "r²SCAN, with Bader's analysis of the density", "program": "our DFT code", "known_error": "In our tests on over 100 crystals, our DFT code's and VASP's mean charges of an element differed by 0.01 e in the median, and by about 0.3 e at most, in perchlorates, where our DFT code's match a calculation with all the electrons."}, "notes": ["A Bader charge is not an oxidation state: in a salt it's usually smaller, and in an alloy it also counts how the atoms share the space.", "Our own script averages the atoms' charges, and gives any maximum of the density on a bond between two like atoms of a non-metal or metalloid to those atoms.", "Electrons between the atoms, as in an electride, count as an atom's unless the density has a maximum there.", "The remaining notes are on the crystal's structure and ground state.", "r²SCAN puts the magnetic metals Cr, Fe and Co too low in energy beside many of their compounds, so one that has been made can seem unstable, most of all where that element is among its competing phases.", "r²SCAN can give a metal moments that are too large, or that the real one lacks, and can choose the wrong order."], "structure": {"cell": {"a": 5.203, "c": 3.234}, "sites": [["Sc", "1a", 0, 0, 0], ["Cr", "2c", "1/3", "2/3", 0], ["B", "6k", 0.3386, 0, 0.5]], "relaxed_in": "r²SCAN", "starting_structure": "a calculated one from the Alexandria database"}, "values": {"mean_charges_e": {"Sc": 1.55, "Cr": 1.09, "B": -0.62}, "mean_basin_volumes_Å3": {"Sc": 8.3, "Cr": 9.0, "B": 8.2}}, "ground_state": {"method": "r²SCAN", "program": "our DFT code", "energy_above_hull_meV_per_atom": 52, "magnetic_order": "ferromagnetic"}, "run_times": {"this_property": ["Our DFT code, r²SCAN single point with Bader charges (9 atoms, 1,500 k-points, spin-polarised): 40 s on 4 vCPUs (AMD EPYC)."]}}